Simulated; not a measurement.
{"formula": "Ba2Ag3InAl4", "space_group": "P-4m2", "property": "optical response and colour of a metal", "method": {"name": "r²SCAN", "program": "dft", "known_error": "In our tests on 21 metals, its reflectance near 633 nm missed the measured one by 4 percentage points in the median, but by 19 to 28 in copper, TiN and AuAl₂, and in an earlier test by 38 in VN."}, "notes": ["The spectrum is that of independent particles, without local fields or spin–orbit coupling. The free electrons' damping isn't calculated, but taken as 0.1 eV. The transitions between bands are smeared by 0.1 eV, and their lifetimes, which would smooth peaks and dips, are left out.", "A reflectance is a flat surface's at normal incidence, and the colour is that of its mirror reflection in daylight. They and ε are means over polarisations. The film is free-standing and has that mean ε, and the sunlight is AM1.5G. The sphere is far smaller than the wavelength, and a value for a range is a mean over photon energy. The dip is the lowest clear local minimum from 390 to 750 nm, and its place is only rough.", "r²SCAN puts the filled d bands of Ag too high, so any transitions from them begin too low, in a true metal by some tenths of an eV.", "The lowest plasmon is taken as the first energy at which ε₁ rises through zero with an ε₂ under 2, or under 5 if that zero is sharp. The strongest peak of energy loss can lie far higher. Over 8 eV ε₁ often grazes zero, so the plasmon can be many eV wide, and another zero could have counted. Its energy hasn't been tested against measurement."], "values": {"unscreened_plasma_energy_of_free_electrons_eV": 4.15, "least_unscreened_plasma_energy_over_polarisations_eV": 2.9, "polarisation_of_plasmon_and_onset": "across c", "lowest_plasmon_eV": 10.9, "interband_onset_eV": null, "reflectance_percent": {"450 nm": 48, "550 nm": 57, "633 nm": 62, "650 nm": 62}, "permittivity_at_633_nm": {"ε1": -7.1, "ε2": 16}, "dip_in_reflectance": {"wavelength_nm": 480, "reflectance_percent": 47}, "interband_ε2": {"0.5 eV": 82, "0.75 eV": 43, "1 eV": 27, "1.25 eV": 20, "1.5 eV": 21, "2 eV": 15, "3 eV": 10, "5 eV": 5.2}, "plasmonic_quality_−ε1/ε2_at_633_nm": 0.45, "colour_CIELAB": {"L*": 80, "a*": 3, "b*": 8, "C*": 9}, "sunlight_absorbed_by_an_opaque_piece_percent": 37, "daylight_through_a_10_nm_film_percent": 33, "width_of_hyperbolic_range_eV": 0.0, "absorption_of_a_small_sphere_in_water_um2_per_um3": {"400 to 700 nm": 22, "700 to 1350 nm": 5.8}, "mean_interband_ε2_from_800_to_2500_nm": 33}, "structure": {"cell": {"a": 4.623, "c": 11.355}, "sites": [["Ba", "2g", 0, 0.5, 0.2538], ["Ag", "1a", 0, 0, 0], ["Ag", "2g", 0, 0.5, 0.622], ["In", "1b", 0.5, 0.5, 0], ["Al", "1c", 0.5, 0.5, 0.5], ["Al", "1d", 0, 0, 0.5], ["Al", "2g", 0, 0.5, 0.8621]], "relaxed_in": "r²SCAN", "starting_structure": "a calculated one from the Alexandria database"}, "ground_state": {"method": "r²SCAN", "program": "dft", "energy_above_hull_meV_per_atom": 95, "magnetic_order": "none"}, "notes_on_the_results": {"notes": ["The free electrons' plasma energy is 4.15 eV (4.6 across c and 2.9 along c). The plasmon is given for light polarised across c, where the crystal conducts best. With the transitions between bands, the lowest plasmon lies at 10.90 eV, where that polarisation's ε₁ rises through zero and ε₂, with the free electrons' part, is 0.83.", "For light polarised across c, the ε₂ of the transitions between bands is already over 1 at 0.3 eV, the lowest energy that is looked at, so no onset is given. A clear window, in which it stays under 1 just above the plasmon, is looked for only where the plasmon lies under 5 eV.", "The absorption of a small sphere of it in water has no strong, clear peak between 0.5 and 5 eV, but rises to 105 μm² per μm³ by 5 eV. The sphere's plasmon needs ε₁ near −3.5 and a small ε₂.", "From 2.43 eV to 3.65 eV, ε₁ is negative for one polarisation and positive for another. But to count as hyperbolic it has to be larger in size than ε₂ in both, and no such range is 0.05 eV wide. Within that stretch it comes nearest at 2.65 eV, where ε is −4.9 + 11i across c and 2.6 + 7.8i along c."]}, "run_times": {"this_property": ["r²SCAN single point with independent-particle optics (10 atoms, 256 k-points, 128-point k-mesh for the optics, 132 bands, k·p interpolation between the k-points): 93 s on 4 vCPUs (AMD EPYC)."]}}